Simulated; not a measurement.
{"formula": "Zn(N3)2", "space_group": "C2", "property": "surface energy and band edges", "of": {"face": "(1 1 0)", "terminations": ["N, with 2 N at 0.11 Å and N at 1.18 Å beneath it as cut", "N, with N at 0.98 Å beneath it as cut"]}, "method": {"name": "r²SCAN on a slab", "program": "dft"}, "notes": ["The cut isn't flat, but goes round some atoms.", "The cut breaks 2.5 Zn–N (2.04 Å) bonds per nm², for the two new faces together.", "The slab's two sides differ, so its energy and stress are their means, and any pair of numbers is in the order of the terminations.", "The slab is bare and stoichiometric. A learned potential (PET-OMat) chose its cut.", "The remaining notes are on the crystal's structure and ground state.", "r²SCAN makes azides too stable beside N₂. So an azide can seem stable though the real one would release energy by giving off N₂.", "The gap in r²SCAN is typically 20 to 30% too narrow, by our tests."], "caution": "Some of these results are doubtful; see the notes after them.", "values": {"mean_surface_energy_J_per_m2": null, "ionisation_energy_eV": null, "electron_affinity_eV": null}, "structure": {"cell": {"a": 10.97, "b": 5.635, "c": 7.185, "beta": 117.37}, "sites": [["Zn", "4c", 0.1412, 0, 0.931], ["N", "2a", 0, 0.4399, 0], ["N", "2a", 0, 0.641, 0], ["N", "2a", 0, 0.8579, 0], ["N", "2b", 0, 0.1806, 0.5], ["N", "4c", 0.0848, 0.1899, 0.6738], ["N", "4c", 0.1555, 0.6727, 0.4965], ["N", "4c", 0.1875, 0.6871, 0.6706], ["N", "4c", 0.2191, 0.7072, 0.856]], "relaxed_in": "r²SCAN", "starting_structure": "a calculated one from the Materials Cloud three-dimensional crystals database, as copied in the data set Massive Atomic Diversity", "slab": {"atoms": 70, "thickness_A": 24.4, "surface_cell": {"a": 6.17, "b": 7.19, "gamma": 114.1}}}, "ground_state": {"method": "r²SCAN", "program": "dft", "energy_above_hull_meV_per_atom": 415, "magnetic_order": "none"}, "notes_on_the_results": {"notes": ["As cut, the slab has an electric field inside, from a polar cut or from charge that passes between its sides, and it wasn't relaxed. Another termination of this face needn't have one. Such a field tilts a slab's levels, and makes its energy depend on its thickness. So its figures are unreliable, and none is given as a value."], "on_the_method": {"known_error": "None applies, since it gives no value."}}, "run_times": {"this_property": ["The learned potential PET-OMat, first guess at the structure, which DFT may not use (14 atoms): 9 s on 4 vCPUs (AMD EPYC).", "The learned potential PET-OMat, screening and relaxations of candidate slabs, 4 runs (at most 128 atoms): from 3.4 min (1 face) to 19 min (12 faces) on 16 vCPUs (AMD EPYC), summing to 34 min.", "r²SCAN single point, 15 runs: from 10 s (56 atoms, 8 k-points, cell with vacuum) to 2.8 min (70 atoms, 72 k-points, cell with vacuum) on 16 vCPUs (AMD EPYC), summing to 12 min.", "r²SCAN single point, 11 runs: from 11 s (28 atoms, 30 k-points) to 2.2 min (14 atoms, 1,008 k-points) on 4 vCPUs, summing to 6.6 min.", "r²SCAN relaxation in a fixed cell, 2 runs (cell with vacuum): 85 s (42 atoms, 9 k-points, 15 steps) and 94 s (56 atoms, 6 k-points, 11 steps) on 4 vCPUs.", "r²SCAN relaxation in a fixed cell, 4 runs (cell with vacuum): from 39 s (70 atoms, 9 k-points, 9 steps) to 50 s (84 atoms, 6 k-points, 7 steps) on 16 vCPUs (AMD EPYC), summing to 3.1 min.", "r²SCAN single point with band energies, 3 runs (cell with vacuum): from 50 s (84 atoms, 6 k-points, bands at 17 k-points) to 83 s (84 atoms, 8 k-points, bands at 18 k-points) on 16 vCPUs (AMD EPYC), summing to 3.1 min.", "r²SCAN single point with band energies, 2 runs (14 atoms, bands at 1 k-point): 7 s (30 k-points) and 7 s (36 k-points) on 4 vCPUs (AMD EPYC).", "HSE06 single point with band energies (14 atoms, 30 k-points, bands at 2 k-points): 15 s on 16 vCPUs (AMD EPYC).", "HSE06 single point, 3 runs (cell with vacuum): from 56 s (42 atoms, 6 k-points) to 58 s (56 atoms, 3 k-points) on 16 vCPUs (AMD EPYC), summing to 2.9 min.", "Together these used 15 vCPU-hours.", "These runs were for 8 cuts of its faces together."]}}